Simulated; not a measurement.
{"formula": "LiB13C2", "space_group": "Imma", "property": "surface energy and band edges", "of": {"face": "(0 1 0)", "termination": "half a plane of LiB, with B at 0.90 Å beneath it as cut"}, "method": {"name": "r²SCAN on a slab, with HSE06 for the band edges that are marked so", "program": "dft", "known_error": "In our tests on ten faces, ionisation energies were on average 0.4 eV off in HSE06 and 0.8 in r²SCAN, and up to 1.1 and 1.7 too low (MgO), and seven faces' affinities 0.3 and 0.4 eV off on average, and up to 0.9 and 1.2; the surface energy is untested."}, "notes": ["The band edges are the crystal's own, and leave out the face's states in the gap.", "The cut leaves half of one plane on each side, and a face that ends in a whole plane can have very different values.", "The cut breaks 26.4 Li–B (2.45 to 2.76 Å), 4.4 B–B (1.80 Å) and 4.4 B–C (1.41 Å) bonds per nm², besides 4.4 Li–Li (2.96 Å) contacts, for the two new faces together.", "The slab is bare and stoichiometric. A learned potential (PET-OMat) chose its cut and starting positions, from which r²SCAN relaxed it, with its middle held. A reconstruction may have been missed.", "The remaining notes are on the crystal's structure and ground state.", "The gap in r²SCAN is typically 20 to 30% too narrow, by our tests."], "caution": "Some of these results are doubtful; see the notes after them.", "values": {"surface_energy_J_per_m2": 2.4, "ionisation_energy_eV": 5.14, "electron_affinity_eV": 2.34, "ionisation_energy_hse06_eV": 5.53, "electron_affinity_hse06_eV": 2.14, "gap_at_face_eV": 0.27, "filled_surface_states_above_valence_top_eV": 1.6, "empty_surface_states_below_conduction_bottom_eV": 0.93, "tensile_surface_stress_averaged_over_directions_N_per_m": 1.0, "outer_atoms_move_out_from_slab_middle_A": {"Li": -0.42, "B": -0.41}}, "structure": {"cell": {"a": 5.664, "b": 10.81, "c": 8.028}, "sites": [["Li", "4e", 0, 0.25, 0.1962], ["B", "4e", 0, 0.25, 0.8641], ["B", "8h", 0, 0.0738, 0.6772], ["B", "8h", 0, 0.1667, 0.4878], ["B", "16j", 0.1604, 0.0689, 0.3408], ["B", "16j", 0.2469, 0.0717, 0.9485], ["C", "8h", 0, 0.1193, 0.8704]], "relaxed_in": "r²SCAN", "starting_structure": "a calculated one from the Materials Project", "slab": {"atoms": 96, "thickness_A": 16.2, "surface_cell": {"a": 5.66, "b": 8.03, "gamma": 90.0}}}, "ground_state": {"method": "r²SCAN", "program": "dft", "energy_above_hull_meV_per_atom": 0, "magnetic_order": "none"}, "notes_on_the_results": {"notes": ["Relaxing moves B atoms by up to 1.4 Å, so the values are of a face that has rearranged, and may no longer end as it was cut.", "The face's states suggest that broken B–C and B–B bonds are left dangling, and a face that rebonds can have a far lower energy and other band edges."]}, "run_times": {"this_property": ["The learned potential PET-OMat, first guess at the structure, which DFT may not use (32 atoms): 11 s on 4 vCPUs (AMD EPYC).", "The learned potential PET-OMat, screening and relaxations of candidate slabs, 3 runs (at most 128 atoms): from 2.4 min (1 face) to 17 min (12 faces) on 16 vCPUs (AMD EPYC), summing to 28 min.", "r²SCAN relaxation in a fixed cell, 10 runs (cell with vacuum): from 13 s (64 atoms, 9 k-points, 10 steps) to 53 s (96 atoms, 9 k-points, 15 steps) on 16 vCPUs (AMD EPYC), summing to 5.2 min.", "r²SCAN single point, 17 runs: from 6 s (64 atoms, 6 k-points, cell with vacuum) to 2.6 min (128 atoms, 64 k-points, cell with vacuum) on 16 vCPUs, summing to 9.3 min.", "r²SCAN single point (32 atoms, 45 k-points): 12 s on 4 vCPUs (AMD EPYC).", "r²SCAN single point with band energies, 2 runs (cell with vacuum): 35 s (96 atoms, 20 k-points, bands at 22 k-points) and 51 s (128 atoms, 9 k-points, bands at 20 k-points) on 16 vCPUs (AMD EPYC).", "r²SCAN single point with band energies, 2 runs (32 atoms, bands at 1 k-point): 8 s (36 k-points) and 9 s (45 k-points) on 4 vCPUs (AMD EPYC).", "HSE06 single point with band energies (32 atoms, 45 k-points, bands at 4 k-points): 18 s on 16 vCPUs (AMD EPYC).", "HSE06 single point, 4 runs (cell with vacuum): from 32 s (64 atoms, 6 k-points) to 83 s (64 atoms, 16 k-points) on 16 vCPUs (AMD EPYC), summing to 4.0 min.", "Together these used 13 vCPU-hours.", "These runs were for 4 cuts of its faces together."]}}